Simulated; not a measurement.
{"formula": "La12Ag5In", "space_group": "Immm", "property": "orbital make-up of the electronic states", "method": {"name": "r²SCAN, with Löwdin's projections of the states", "program": "our DFT code", "known_error": "In our tests on 61 crystals, our DFT code and VASP agreed within 0.05 eV on a centre and 1 point on a share nine times in ten, but another choice of orbitals often changes a share by 10 to 60% of itself, and typically moves a centre by 0.1 eV, or by 0.3 for an early metal's d and 0.7 for a metal's p."}, "notes": ["Our DFT code projects the states on free atoms' orbitals, made orthogonal by Löwdin's method, and our own script averages over energy, so counts and shares are approximate.", "A shell's centre is the mean energy of the middle 80% of its filled states, over all its element's atoms, and its marks are the means around their 10% and 90% points. Its count includes its share of the bonds, so a formally empty shell has one too.", "Energies are from the Fermi level, and states are counted down to −12 eV, or −17 for La 5d, In 5s and In 5p. A shell may have gaps between its marks, so its centre is a mean and needn't be a level. Weight in a distant band can pull a mark far out, and the centre too.", "Densities of states are of both spins, and are converged to about 5%, except beside narrow peaks and in dips. Those at the Fermi level are averaged over about 0.1 eV, so beside a steep edge they take in its tail.", "The rest of the states lies in shells that aren't named, such as most elements' outer s, or in no orbital, as between the atoms. Most metals' empty p shells aren't projected on, so their neighbours' counts and shares take in part of that weight.", "The d shell of La is wide enough to take in part of the neighbours' states, so its weight in the filled states and at the Fermi level can be too high.", "The f shell of La is empty in the free atom, so its count is mixed in from other states, and its weight in the filled states and at the Fermi level depends much on the projection.", "These states are calculated without spin–orbit coupling, which would split In 5p."], "caution": "The crystal's structure or ground state is in some doubt; see the notes after the results.", "structure": {"cell": {"a": 10.288, "b": 10.424, "c": 10.767}, "sites": [["La", "8l", 0, 0.282, 0.3265], ["La", "8m", 0.1933, 0, 0.2453], ["La", "8n", 0.1747, 0.2713, 0], ["Ag", "2a", 0, 0, 0], ["Ag", "4e", 0.3586, 0, 0], ["Ag", "4j", 0.5, 0, 0.3697], ["In", "2c", 0.5, 0.5, 0]], "relaxed_in": "r²SCAN", "starting_structure": "a calculated one from the Alexandria database"}, "values": {"filled_shells": {"La 5d": {"electrons_per_atom": 2.2, "centre_eV": -1.16, "lower_mark_eV": -3.8, "upper_mark_eV": -0.2}, "La 4f": {"electrons_per_atom": 0.1, "centre_eV": -1.0, "lower_mark_eV": -4.4, "upper_mark_eV": -0.1}, "Ag 4d": {"electrons_per_atom": 9.7, "centre_eV": -5.23, "lower_mark_eV": -5.7, "upper_mark_eV": -4.9}, "In 5s": {"electrons_per_atom": 1.2, "centre_eV": -5.39, "lower_mark_eV": -5.7, "upper_mark_eV": -4.1}, "In 5p": {"electrons_per_atom": 2.2, "centre_eV": -1.39, "lower_mark_eV": -2.1, "upper_mark_eV": -0.5}}, "states_at_the_fermi_level_per_eV_per_atom": 1.25, "mean_states_per_eV_per_atom_in_ranges_from_the_fermi_level": {"−1.5 to 0 eV": 0.93, "−0.3 to 0 eV": 1.12, "0 to 0.3 eV": 1.33, "0 to 1.5 eV": 1.73}, "shares_at_the_fermi_level_percent": {"La 5d": 76, "La 4f": 7, "Ag 4d": 2, "In 5p": 2, "the rest": 14}, "states_at_the_fermi_level_per_eV_per_atom_of_its_element": {"La 5d": 1.43, "La 4f": 0.13, "Ag 4d": 0.08, "In 5s": 0.028, "In 5p": 0.36}}, "ground_state": {"method": "r²SCAN", "program": "our DFT code", "energy_above_hull_meV_per_atom": 38, "magnetic_order": "ferromagnetic", "kind_of_order_is_decided_in_this_method": false}, "notes_on_the_results": {"notes": ["Within 1.5 eV of the Fermi level the density of states, per eV and atom and averaged over about 0.1 eV, is highest (3.32) at the upper end of that range. Within 1.5 eV of the Fermi level it is lowest (0.67) at −1.45 eV.", "The remaining notes are on the crystal's structure and ground state.", "The magnetic order is undecided, since the lowest states are too close to rank with confidence. DFT often gives a metal weak moments that the real one lacks, so this one's may not be real."]}, "run_times": {"this_property": ["Our DFT code, r²SCAN single point with density of states, 2 runs (18 atoms, 9×9×9 k-mesh for the density of states, spin-polarised): 6.3 min (5×5×5 k-mesh) and 16 min (8×8×8 k-mesh) on 16 vCPUs (Intel Xeon)."]}}